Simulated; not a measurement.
{"formula": "Rb3Nd2YO6", "space_group": "C2/m", "property": "relaxed structure and formation energy", "method": {"name": "r²SCAN", "program": "our DFT code", "known_error": "On compounds of trivalent lanthanides with 4f in the core in our tests, it missed measured volumes by 1.5% and five formation enthalpies by 0.1 eV per atom on average. Its competing phases and elements may have used any of our builds. Put on one zero, their energies agreed within 0.13 meV per atom in nine of ten, but about one magnetic run in fifty ended in another state."}, "notes": ["A learned potential took the relaxation's first steps, and DFT finished it. No distortion of lower symmetry was looked for, except any that an order of spins or orbitals brings, so the crystal may be unstable against one.", "The hull is built from a list of measured and predicted phases of these elements, in the same method. Most of those were relaxed by a learned potential and then loosely by DFT, which in a few left the potential's cell as it was.", "A label such as Rb1 counts that element's sites, in the structure's order.", "Our list of phases has no other structure of this formula, so none was compared.", "Nd is calculated as trivalent, with its 4f electrons held in the core, so their moment and levels are left out. Its PAW file is pslibrary's, regenerated with an added f projector that was set by agreement with VASP.", "Holding 4f in the core leaves false steps in formation energy from one lanthanide to the next. In our tests against measurement, and relative to La₂O₃, the sesquioxides in plain r²SCAN are bound too weakly by 0.4 eV for each Pr, 0.25 for Nd and 0.1 for Sm, and too strongly by up to 0.1 for Tb to Er and 0.2 for Tm. Gd's and Lu's, with 4f in the valence, are 0.15 and 0.2 too weak on that scale. The steps are smaller in alloys. The energy above the hull mostly cancels these steps. A frozen 4f shell overstates the lanthanides' contraction. In our r²SCAN tests against measured cells, insulators' volumes were typically 2% too large with Pr or Nd and 1 to 2% too small with Dy to Tm, against 0.5% too large with Y, La or Lu.", "The gap in r²SCAN is usually too narrow, but the 4f levels that are left out, above all Pr's and Tb's, can really lie inside a wide gap, and make the real one narrower still."], "values": {"formation_energy_eV_per_atom": -2.839, "energy_above_hull_meV_per_atom": 5, "band_gap_eV": 3.92, "gap_is_direct": false, "least_direct_gap_eV": 3.96, "density_g_per_cm3": 5.53, "volume_Å3_per_atom": 18.28, "magnetic_order_without_4f_moments": "none", "dimensions_of_bonding": 3, "is_polar": false, "nearest_neighbours_Å": {"Y–O": 2.33, "Nd–O": 2.41, "Rb–O": 2.92}, "neighbours": {"Rb1": "6 O (4 at 2.92 and 2 at 2.99 Å)", "Rb2": "6 O (4 at 2.92 and 2 at 3.00 Å)", "Nd": "6 O (2 at 2.41 and 4 at 2.42 Å) [NdO₆ octahedron, angles 80 to 98°]", "Y": "6 O at 2.33 Å [YO₆ octahedron, angles 83 to 97°]", "O1": "1 Y at 2.33 Å, 2 Nd at 2.42 Å and 3 Rb (2 at 2.92 and 1 at 2.99 Å)", "O2": "1 Y at 2.33 Å, 2 Nd at 2.41 and 2.42 Å and 3 Rb (2 at 2.92 and 1 at 3.00 Å)"}, "shortest_distances_of_other_pairs_Å": {"Rb–Rb": 3.57, "Nd–Nd": 3.59, "Nd–Y": 3.59, "Rb–Y": 3.87, "Rb–Nd": 3.87}, "lowest_mixture_of_other_formulas": [{"formula": "RbNdO2", "space_group": "R-3m", "share_of_atoms": 0.667, "formation_energy_eV_per_atom": -2.788, "structure_is_from": "the Materials Project"}, {"formula": "RbYO2", "space_group": "R-3m", "share_of_atoms": 0.333, "formation_energy_eV_per_atom": -2.955, "structure_is_from": "the Materials Project"}], "energy_above_that_mixture_meV_per_atom": 5}, "structure": {"cell": {"a": 6.221, "b": 10.775, "c": 6.864, "beta": 107.58}, "sites": [["Rb", "2a", 0, 0, 0], ["Rb", "4g", 0, 0.3345, 0], ["Nd", "4h", 0, 0.1667, 0.5], ["Y", "2d", 0, 0.5, 0.5], ["O", "4i", 0.2375, 0, 0.6802], ["O", "8j", 0.2213, 0.3388, 0.6801]], "relaxed_in": "r²SCAN", "before_relaxation": {"source": "a calculated one from the Alexandria database", "space_group": "C2/m", "cell": {"a": 6.27, "b": 10.861, "c": 6.921, "beta": 107.56}, "sites": [["Rb", "2a", 0, 0, 0], ["Rb", "4g", 0, 0.3345, 0], ["Nd", "4h", 0, 0.1667, 0.5], ["Y", "2d", 0, 0.5, 0.5], ["O", "4i", 0.2356, 0, 0.6791], ["O", "8j", 0.2217, 0.338, 0.6791]]}}, "notes_on_the_results": {"notes": ["Through its 6 O, Nd shares edges with 3 Nd and 3 Y. Through its 6 O, Y shares edges with 6 Nd. That count leaves out Rb.", "The formation energy is relative to bcc Rb, double hcp Nd, hcp Y (ferromagnetic in r²SCAN, unlike the real metal; the moments lower that metal by about 40 meV per Y atom) and O₂ molecules.", "No moments survive from a start with parallel spins.", "The band gap is indirect, from Γ to the zone-boundary point k = (0, 1, 0). The least direct gap lies at the zone-boundary point k = (0.5, 0.5, −0.5). Here k is in the reciprocal axes of the conventional cell."]}, "run_times": {"relaxation_and_ground_state": ["The learned potential PET-OMat, first guess at the structure, which DFT may not use (12 atoms): 9 s on 4 vCPUs (AMD EPYC).", "Our DFT code, r²SCAN single point, 2 runs (12 atoms): 23 s (180 k-points) and 28 s (45 k-points, spin-polarised) on 4 vCPUs (Intel Xeon).", "Our DFT code, r²SCAN relaxation (12 atoms, 45 k-points, 6 steps): 24 s on 4 vCPUs (Intel Xeon).", "Our DFT code, r²SCAN single point with band energies (12 atoms, 45 k-points, bands at 97 k-points): 7 s on 16 vCPUs (Intel Xeon).", "Our DFT code, r²SCAN single point with band energies, 2 runs (12 atoms, 45 k-points): 24 s (bands at 56 k-points) and 28 s (bands at 67 k-points) on 4 vCPUs (Intel Xeon).", "Together these used 11 vCPU-minutes."]}}